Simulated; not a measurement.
{"fragment": "SiHCl2", "formula": "SiHCl2", "covered_by": "Si*, 12 in the cell, or 8.8 a nm²", "face": "C54-TiSi₂(111)", "about": "Part of a network of reactions for the thermal atomic layer deposition of TiSi2 on itself. The slab was cut from the crystal at rev-vdW-DF2's lattice (a = 4.805, b = 8.267, c = 8.541 Å), and is 6.9 Å thick, with its lowest 42% of atoms held and Si outermost. In rev-vdW-DF2 it had the lowest surface energy of 26 endings of 9 low-index faces that aren't polar, each in its smallest cell, at chemical potentials midway between those of the film's equilibria with its two neighbouring solids. In rev-vdW-DF2's tests of this slab with Cl, CO and an adatom, a finer k-mesh than the energies' moved an energy of adsorption by up to 0.01 eV (1.1%), a wider cell (where the site was the same) by 0.006 eV (0.5%), and more held layers by 0.04 eV (3.5%), where the percentages are of those energies' mean size. The film is taken to be this form of the crystal, though it may grow in another, or be amorphous.", "method": "Plane-wave PAW DFT in our DFT code. rev-vdW-DF2 made the structures and vibrations, from starts that learned potentials proposed, and r²SCAN+rVV10, optB88-vdW and RPBE are single points on those structures. optB88-vdW is close kin to rev-vdW-DF2, so their agreement shows little. RPBE has no dispersion, so it binds large fragments too weakly, to the slab and to each other. A star marks what is adsorbed. Energies are electronic, with no zero-point energy unless they say so. PET-MAD ran with D3 dispersion. The slab is Ti24Si48, with its lowest 30 atoms held, in a cell of 1.36 nm² by 25 Å, with a dipole correction. Its k-mesh is 2×2 shifted for structures and 3×3 for energies, which are extrapolated from a Gaussian smearing of 0.2 eV. Each energy had a search for lower electronic states. rev-vdW-DF2's also tested for a magnet, and the other methods have spin only where it found one. In a bond or a structure the slab's atoms are marked (s) and the layer's (l), and z is from the slab's highest atom under the layer alone. Atoms count as bonded within 1.22 times the sum of their covalent radii plus 0.1 Å, and hollows of different stacking aren't told apart. Wavenumbers are with the slab held still, so by the reduced mass the stretch of a bond to one of its atoms is too low, by up to about half where that atom is much the lighter. The layer is held still too, so the stretch of a heavy atom's bond to one of its light atoms can be several times too low. The layer serves as the surface. Its atoms stay near their places in the lowest arrangement found in which all touch the slab, and none of the slab's moves by over about 1.8 Å. Each energy is taken against that layer alone. Whatever the equation names is added to the whole layer. Whether such a layer would form, or last at a process's temperature, isn't tested here.", "the_layer_alone_in_rev-vdW-DF2": {"copies_by_their_bonds": {"Si to 4 Si and 2 Ti": 6, "Si to 2 Si and 1 Ti": 6}, "contacts_of_bonding_length_between_copies": {"Si–Si": 12}, "it_rebuilds_the_face": "It moves atoms of the slab by up to about 1.2 Å."}, "known_errors": ["Against 9 binding energies of H, O and small molecules on Ru, Rh and Ir, derived from measurements, the mean absolute error was 0.33 eV (29% of the mean size) in rev-vdW-DF2, 0.49 (43%) in r²SCAN+rVV10, 0.33 (29%) in optB88-vdW and 0.29 (25%) in RPBE. In rev-vdW-DF2, all of them were too strong. RPBE's error is mostly that of NH₃ and two alkanes, which it binds too weakly or not at all. In rev-vdW-DF2, 7 differences between them of over 0.2 eV (0.61 on average) were 25% off, and 100% had the right sign. So rev-vdW-DF2 missed our pass mark (0.2 eV and 25%, with differences under 50% off and 85% right in sign). Trends between faces are barely tested. No measured case had a halogen, a precursor or a large ligand, or was on Mo or a compound.", "That check is of clean faces. Among spectators only two values were checked, water's binding among O on Ru and CO's barrier to burning among O on Rh (with 0.44 of a layer, against the measured 0.5), and the mean absolute error was 0.18 eV (20% of the mean size) in rev-vdW-DF2, 0.33 (37%) in r²SCAN+rVV10, 0.18 (21%) in optB88-vdW and 0.27 (30%) in RPBE. These are too few for a pass.", "A lower arrangement may exist. A fragment that is no step's reactant has seldom had such a start.", "Of 161 random states and tops on covered faces, a search twice as long from another seed found one lower by over 0.1 eV for 29 (18%), by 1.12 eV at most, and only a higher one for 25. It found one for 1 of the 2 that had none.", "In 14 random cases with no spin in the narrower cells, VASP's r²SCAN+rVV10 gave the saddles' heights over their two ends within 0.008 eV of this program's on average (1.0% of their mean size), and 0.04 eV at worst."], "search": "The learned potential PET-MAD relaxed 112 starts, and then 64 changes to the lowest. Another learned potential relaxed the lowest again, with more starts. DFT relaxed 5 of the proposed structures.", "reaction": "2 HCl(g) + SiH4(g) → SiHCl2* + 2.5 H2(g)", "its_energy_eV": {"covered": {"rev-vdW-DF2": -2.29, "r²SCAN+rVV10": -2.41, "optB88-vdW": -2.38, "RPBE": -1.56, "range": "0.85 eV, 39% of their mean size (0.12 eV without RPBE)", "signs": "agree"}, "clean": {"rev-vdW-DF2": -2.3, "r²SCAN+rVV10": -2.29, "optB88-vdW": -2.34, "RPBE": -1.38}}, "rise_from_the_clean_face_eV": {"rev-vdW-DF2": 0.01, "r²SCAN+rVV10": -0.12, "optB88-vdW": -0.04, "RPBE": -0.17, "range": "0.18 eV, of values near zero (0.13 eV without RPBE)", "signs": "too near zero to tell"}, "in_rev-vdW-DF2": {"bonded": "Si to 1 Si", "bonded_on_the_clean_face": "Si to 1 Ti", "bonds_to_the_slab_Å": {"Si2–Si(l)": [2.33]}, "own_bonds_Å": {"Cl1–Si2": 2.06, "Si2–H3": 1.49, "Si2–Cl4": 2.07}, "bader_charge_e": -0.03, "bader_charges_e": {"Cl1": -0.74, "Si2": 2.07, "H3": -0.61, "Cl4": -0.74}, "work_function_eV": {"the_layer_alone": 5.03, "with_it": 5.02}, "wavenumbers_cm-1": "16 28 30 99 102 189 301 488 540 697 740 2167", "structure_Å": "Cl1 0.00 0.00 3.71; Si2 1.81 -0.89 3.26; H3 2.87 -0.16 4.01; Cl4 1.80 -2.86 3.88; Si(l) 2.08 -0.86 0.95"}, "run_times": ["a search for a fragment's layers with the learned potential PET-MAD (102 atoms): 2,171 s on 16 vCPUs (AMD EPYC).", "anneals by molecular dynamics, and relaxations with a learned potential, and not DFT (84 atoms): 143 s on one shared H100.", "relaxations with a learned potential, and not DFT, 2 runs (84 to 88 atoms): 1 to 15 s each on one shared H100.", "rev-vdW-DF2 relaxation of a slab in our DFT code, 8 runs (84 to 88 atoms): 61 to 188 s each on 16 vCPUs (AMD EPYC, Intel Xeon).", "rev-vdW-DF2 single point on a slab in our DFT code, with a search for lower electronic states, 4 runs (84 to 88 atoms): 19 to 456 s each on 16 vCPUs (AMD EPYC, Intel Xeon).", "a search for a fragment's poses with the learned potential PET-MAD (88 atoms): 429 s on 16 vCPUs (AMD EPYC).", "r²SCAN+rVV10 single point on a slab in our DFT code, with a search for lower electronic states, 2 runs (84 to 88 atoms): 114 to 125 s each on 16 vCPUs (AMD EPYC).", "optB88-vdW single point on a slab in our DFT code, with a search for lower electronic states, 2 runs (84 to 88 atoms): 71 to 165 s each on 16 vCPUs (Intel Xeon).", "RPBE single point on a slab in our DFT code, with a search for lower electronic states, 2 runs (84 to 88 atoms): 69 to 77 s each on 16 vCPUs (Intel Xeon).", "rev-vdW-DF2 force constants of an adsorbate by finite differences in our DFT code (88 atoms): 620 s on 16 vCPUs (AMD EPYC)."]}